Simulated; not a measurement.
{"material": "amorphous Nb₆₀La₃₄Ti₆ oxide", "family": "optical oxide films and glasses", "design": {"base": "Nb", "second": "La", "second_percent": 34, "third": "Ti", "third_percent": 6, "fourth": null, "fourth_percent": 0}, "nominal_atomic_percent": {"La": 10.86, "Nb": 19.17, "O": 68.05, "Ti": 1.92}, "method": "One cell of this glass, which learned potentials quenched from the melt and DFT then relaxed. One cell's values scatter about the glass's. Springs kept the hot anions from pairing. So fast a quench leaves more disorder than a real glass has, and the composition may really crystallise or unmix. VASP then calculated the cells in r²SCAN+rVV10 at one k-point, without spin. A cell counts as relaxed if no force is over 0.15 eV/Å. A learned potential proposes how the ions follow a strain or a field, and directions in which it slides are pinned. That can leave one cell's modulus a fifth too high. The moduli are Voigt's averages, an upper bound. Neighbours are counted within 1.32 times the cation's usual distance to its three nearest anions, and their means are over the cations. The mean bond length averages each kind of bond's median. The formation energy is from the elements' crystals and molecules, whose runs had their own cutoff and k-meshes, with no correction. The electrons' responses are plain r²SCAN's. The spectrum is of independent electrons on a finer mesh, with the empty bands raised by HSE06's shift. Tauc's line is fitted where α is 30,000 to 200,000 per cm, and no gap is given where it ends well below the cells' lowest transitions. The index is at 633 nm, from ε∞ in a finite field, with that spectrum's dispersion.", "check_against_measurements": {"summary": "Against measurements on dense films and bulk glasses of oxides and oxynitrides, this method's mean error, and its root-mean-square error in a change, were: density 1% low and 5% (45 cases); Young's modulus 18% low and 21% (29 cases); index 1% high and 3% (34 cases); dielectric constant κ 3% low and 37% (76 cases); Tauc gap 13% low and 23% (31 cases, and 1 with no value). Over amorphous materials of all sorts, they were 1% high and 2% for 50 bond lengths, and 1% high and 13% for 53 coordination numbers. No formation energy or thermal conductivity was compared.", "properties": {"density": {"bar": "met", "least_change_taken_as_resolved": "12%"}, "Young's modulus": {"bar": "missed, with an error in a change of 21% (23% among films), against a bar of 11% and 64% for predicting no change", "least_change_taken_as_resolved": "26%"}, "refractive index": {"bar": "missed, with an error in a change of 4.1% among films, against a bar of 3.5% and 19% for predicting no change", "least_change_taken_as_resolved": "7%"}, "dielectric constant κ": {"bar": "missed, with an error in a change of 37% (45% among films), against a bar of 15% and 90% for predicting no change", "least_change_taken_as_resolved": "57%"}, "Tauc gap": {"bar": "missed, with an error in a change of 23%, against a bar of 9% and 39% for predicting no change", "least_change_taken_as_resolved": "26%"}, "mean bond length": {"bar": "missed, with an error in a change of 2.7% among films, against a bar of 2% and 22% for predicting no change", "least_change_taken_as_resolved": "4%"}, "mean coordination number": {"bar": "missed, with an error in a change of 13% (15% among films), against a bar of 10% and 69% for predicting no change", "least_change_taken_as_resolved": "17%"}}}, "known_limit": "In the comparison with measurements, five of nine films with much La or Zr had a calculated κ of 1.6 to 1.8 times the measured one, though two of LaLuO₃ had a third too little. So a rise in κ that comes from adding either may not be real.", "atoms_in_the_cell": {"La": 11, "Nb": 19, "O": 68, "Ti": 2}, "density_g_per_cm3": 5.364, "youngs_modulus_gpa": 92.412, "mean_coordination": 6.406, "mean_bond_length_angstrom": 2.195, "formation_energy_ev_per_atom": -3.243, "bulk_modulus_gpa": 87.664, "shear_modulus_gpa": 34.891, "failures": [], "structure_from_the_learned_potential": {"cubic_cell_side_angstrom": 11.202, "positions_angstrom": {"La": [[2.521, 6.016, 8.358], [7.348, 1.917, 0.664], [1.96, 2.543, 4.453], [11.18, 0.493, 10.475], [3.361, 1.654, 0.759], [8.941, 4.258, 5.201], [6.491, 7.793, 3.336], [10.85, 10.757, 6.484], [1.563, 5.905, 1.671], [6.536, 8.395, 10.569], [1.841, 9.554, 2.744]], "Nb": [[2.694, 0.844, 7.865], [5.717, 2.187, 5.761], [8.66, 10.698, 3.3], [10.754, 3.025, 7.867], [7.659, 8.559, 6.999], [10.283, 8.199, 9.409], [2.898, 9.41, 10.531], [10.41, 7.824, 4.487], [5.32, 5.304, 0.151], [11.005, 2.729, 1.883], [8.115, 5.045, 1.987], [4.955, 10.97, 3.197], [7.755, 0.791, 8.496], [11.09, 5.255, 10.206], [6.021, 5.651, 7.591], [4.425, 8.866, 7.248], [9.756, 8.413, 1.358], [3.296, 6.691, 4.988], [5.11, 2.813, 8.851]], "O": [[5.143, 0.597, 4.935], [6.167, 3.917, 7.005], [1.755, 5.469, 10.507], [0.36, 7.048, 8.704], [10.07, 3.493, 9.838], [9.105, 6.53, 1.668], [10.162, 9.487, 10.961], [7.371, 2.412, 5.138], [0.981, 1.741, 8.479], [4.635, 9.763, 10.857], [7.505, 11.193, 10.09], [4.14, 10.647, 7.454], [10.236, 10.144, 2.239], [9.244, 3.723, 2.712], [10.855, 9.743, 8.558], [2.114, 10.728, 9.173], [0.296, 1.49, 3.167], [1.847, 0.565, 6.226], [2.306, 5.442, 5.826], [10.915, 4.634, 0.743], [9.279, 11.156, 4.927], [8.13, 1.054, 2.621], [4.026, 5.334, 1.494], [5.416, 0.706, 1.655], [2.049, 10.751, 0.52], [6.794, 10.126, 3.486], [4.653, 3.381, 4.758], [0.001, 7.757, 2.633], [8.836, 8.429, 3.57], [9.777, 1.737, 0.701], [6.001, 8.314, 8.289], [4.512, 6.609, 6.91], [4.385, 9.212, 2.937], [8.429, 8.268, 8.877], [7.928, 8.88, 1.203], [1.131, 2.252, 0.581], [9.317, 5.906, 9.537], [5.135, 3.361, 10.827], [6.105, 1.371, 7.589], [3.427, 3.137, 2.591], [0.589, 4.501, 8.33], [2.316, 8.171, 0.564], [6.16, 8.727, 5.851], [0.88, 4.008, 3.006], [10.963, 2.829, 6.037], [9.603, 1.233, 8.318], [6.73, 5.473, 9.333], [4.78, 5.977, 4.03], [3.11, 0.377, 3.098], [7.166, 2.611, 9.361], [10.465, 6.102, 5.008], [9.35, 8.485, 6.164], [6.531, 6.447, 1.111], [7.444, 6.474, 6.708], [3.276, 8.478, 5.765], [4.657, 6.654, 10.37], [3.916, 1.535, 9.546], [2.347, 7.209, 3.507], [8.986, 3.883, 7.598], [7.875, 4.246, 0.153], [7.571, 5.612, 3.725], [3.242, 8.39, 8.707], [7.846, 10.469, 7.347], [6.251, 3.852, 2.124], [0.499, 9.118, 4.935], [4.332, 4.493, 8.627], [3.845, 2.284, 7.177], [10.794, 7.201, 11.138]], "Ti": [[8.403, 4.347, 9.478], [4.766, 4.238, 3.059]]}}, "structure_relaxed_by_dft": {"cubic_cell_side_angstrom": 11.149, "positions_angstrom": {"La": [[2.482, 5.977, 8.268], [7.324, 1.881, 0.673], [1.973, 2.626, 4.492], [11.122, 0.477, 10.433], [3.359, 1.577, 0.768], [8.896, 4.279, 5.186], [6.474, 7.761, 3.26], [10.854, 10.717, 6.486], [1.557, 5.899, 1.645], [6.487, 8.438, 10.514], [1.816, 9.533, 2.727]], "Nb": [[2.71, 0.845, 7.828], [5.655, 2.225, 5.76], [8.658, 10.679, 3.339], [10.691, 2.987, 7.812], [7.625, 8.496, 6.967], [10.21, 8.124, 9.375], [2.86, 9.33, 10.452], [10.389, 7.794, 4.486], [5.213, 5.337, 0.006], [10.98, 2.708, 1.886], [8.071, 4.988, 1.965], [4.955, 10.9, 3.21], [7.694, 0.771, 8.443], [11.05, 5.202, 10.139], [5.995, 5.709, 7.616], [4.386, 8.804, 7.163], [9.695, 8.366, 1.369], [3.291, 6.611, 4.933], [5.096, 2.827, 8.864]], "O": [[5.116, 0.629, 4.928], [6.043, 3.946, 7.067], [1.764, 5.445, 10.439], [0.39, 7.042, 8.663], [10.039, 3.451, 9.78], [9.022, 6.506, 1.636], [10.073, 9.433, 10.914], [7.32, 2.468, 5.166], [0.974, 1.716, 8.413], [4.569, 9.782, 10.798], [7.421, 11.116, 10.041], [4.145, 10.596, 7.398], [10.21, 10.102, 2.248], [9.234, 3.714, 2.719], [10.762, 9.686, 8.536], [2.102, 10.663, 9.092], [0.325, 1.474, 3.165], [1.884, 0.591, 6.172], [2.322, 5.286, 5.699], [10.863, 4.608, 0.731], [9.252, 0.003, 4.975], [8.124, 1.084, 2.659], [4.001, 5.292, 1.424], [5.434, 0.673, 1.666], [1.977, 10.679, 0.48], [6.796, 10.098, 3.516], [4.608, 3.413, 4.733], [11.137, 7.699, 2.621], [8.814, 8.4, 3.563], [9.745, 1.708, 0.71], [5.937, 8.097, 8.213], [4.45, 6.532, 6.829], [4.403, 9.132, 2.934], [8.343, 8.238, 8.84], [7.854, 8.841, 1.22], [1.147, 2.254, 0.566], [9.309, 5.884, 9.449], [5.16, 3.294, 10.826], [6.048, 1.382, 7.572], [3.431, 3.104, 2.552], [0.593, 4.472, 8.272], [2.294, 8.129, 0.591], [6.117, 8.666, 5.812], [0.885, 4.007, 2.996], [10.926, 2.817, 5.985], [9.539, 1.221, 8.254], [6.715, 5.483, 9.369], [4.762, 5.964, 3.93], [3.118, 0.352, 3.057], [7.157, 2.608, 9.314], [10.469, 6.083, 5.038], [9.316, 8.432, 6.149], [6.472, 6.361, 1.013], [7.437, 6.399, 6.67], [3.228, 8.417, 5.716], [4.566, 6.788, 10.295], [3.924, 1.494, 9.502], [2.31, 7.183, 3.501], [8.934, 3.86, 7.554], [7.938, 4.173, 0.149], [7.524, 5.589, 3.698], [3.185, 8.356, 8.613], [7.737, 10.398, 7.307], [6.28, 3.77, 2.141], [0.523, 9.097, 4.918], [4.335, 4.569, 8.82], [3.807, 2.369, 7.182], [10.744, 7.162, 11.092]], "Ti": [[8.362, 4.306, 9.443], [4.763, 4.212, 2.991]]}}, "run_times": ["melt and quench on the learned potential PET-MAD-S 1.6 (with VASP's single points, to correct its pressure), 6 runs (100 to 101 atoms): 6,275 to 9,682 s each on 4 vCPUs (AMD EPYC).", "r²SCAN+rVV10 relaxation in VASP, 6 runs (100 to 101 atoms): 686 to 3,603 s each on 16 vCPUs (AMD EPYC, Intel Xeon).", "r²SCAN response to a field in VASP, 4 runs (100 atoms): 3,274 to 7,006 s each on 16 vCPUs (AMD EPYC, Intel Xeon).", "r²SCAN response to a field in VASP (again, by damped steps, as the Born charges had missed their sum rule), 2 runs (100 atoms): 3,664 to 4,976 s each on 16 vCPUs (AMD EPYC, Intel Xeon).", "r²SCAN+rVV10 force constants in VASP, 4 runs (100 atoms): 517 to 1,656 s each on 16 vCPUs (AMD EPYC).", "r²SCAN+rVV10 elastic constants in VASP, 6 runs (100 to 101 atoms): 755 to 2,667 s each on 16 vCPUs (AMD EPYC, Intel Xeon).", "HSE06 levels in VASP, 4 runs (100 atoms): 306 to 668 s each on 16 vCPUs (AMD EPYC).", "r²SCAN optical spectrum in VASP, 4 runs (100 atoms): 534 to 1,820 s each on 16 vCPUs (AMD EPYC)."]}